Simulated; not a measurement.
{"formula": "MoMnB3", "space_group": "Cmcm", "property": "plasma frequency and Fermi velocity", "method": {"name": "r²SCAN", "program": "The DFT code and BoltzTraP2 26.3.1", "known_error": "In our tests on 28 metals, its plasma frequencies missed the measured ones by 13% in the median and were mostly too high, most of all in the magnets Fe and FeSn, at 1.7 and 2.6 times the measured."}, "notes": ["BoltzTraP2 interpolated the bands from 1036 irreducible k-points. The sums over the Fermi surface are at 300 K, without spin–orbit coupling. The plasma frequency is Drude's, unscreened. All electrons are taken to have one mean free path λ, which isn't calculated. Correlations that make electrons heavier are left out.", "These are the figures of the magnetic order that is given, and can change much with that order.", "The remaining notes are on the crystal's structure and ground state.", "r²SCAN can give a metal moments that are too large, or that the real one lacks, and can choose the wrong order."], "structure": {"cell": {"a": 3.117, "b": 18.247, "c": 3.021}, "sites": [["Mo", "4c", 0, 0.0733, 0.25], ["Mn", "4c", 0, 0.7953, 0.25], ["B", "4c", 0, 0.3753, 0.25], ["B", "4c", 0, 0.4752, 0.25], ["B", "4c", 0, 0.6775, 0.25]], "relaxed_in": "r²SCAN", "starting_structure": "a calculated one from the Alexandria database"}, "values": {"plasma_frequency_eV": 4.85, "rms_fermi_velocity_1e5_m_per_s": 4.96, "resistivity_times_mean_free_path_1e-16_ohm_m2": 10.9, "lowest_plasma_frequency_eV": 3.55, "highest_plasma_frequency_eV": 5.56, "resistivity_times_mean_free_path_along_best_axis_1e-16_ohm_m2": 8.48, "resistivity_times_mean_free_path_along_worst_axis_1e-16_ohm_m2": 20.1, "spin_polarisation_of_current_percent": -9}, "ground_state": {"method": "r²SCAN", "program": "dft", "energy_above_hull_meV_per_atom": 63, "magnetic_order": "ferromagnetic"}, "notes_on_the_results": {"notes": ["The plasma frequency is 5.56 eV along c, 5.21 along a and 3.55 along b, with a root mean square of 4.85.", "The resistivity times λ is 8.48 × 10⁻¹⁶ Ω m² along c, 9.41 along a and 20.1 along b, with a harmonic mean of 10.9.", "The mean plasma frequency is 3.28 eV for the majority spin and 3.58 eV for the minority spin, which add in squares. In these sums the two spins have 0.14 and 0.18 states per eV and atom, with root-mean-square velocities of 5.02 and 4.91 × 10⁵ m/s. With one relaxation time, the current's spin polarisation is 9%, in favour of the minority spin."]}, "run_times": {"this_property": ["r²SCAN single point with band energies, 6 runs (10 atoms, 1,056 k-points, spin-polarised): from 13 s (bands at 160 k-points) to 21 s (bands at 518 k-points) on 16 vCPUs (AMD EPYC), summing to 1.8 min.", "BoltzTraP2, band interpolation and Boltzmann transport, 3 runs (10 atoms, 11 bands): from 9 s (160 irreducible k-points) to 11 s (1,036 irreducible k-points) on 4 vCPUs (AMD EPYC), summing to 29 s.", "Together these used 30 vCPU-minutes."]}}